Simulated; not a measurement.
{"formula": "LaInGaSn", "space_group": "Pmmm", "property": "orbital make-up of the electronic states", "method": {"name": "r²SCAN, with Löwdin's projections of the states", "program": "our DFT code", "known_error": "In our tests on 61 crystals, our DFT code and VASP agreed within 0.05 eV on a centre and 1 point on a share nine times in ten, but another choice of orbitals often changes a share by 10 to 60% of itself, and typically moves a centre by 0.1 eV, or by 0.3 for an early metal's d and 0.7 for a metal's p."}, "notes": ["Our DFT code projects the states on free atoms' orbitals, made orthogonal by Löwdin's method, and our own script averages over energy, so counts and shares are approximate.", "A shell's centre is the mean energy of the middle 80% of its filled states, over all its element's atoms, and its marks are the means around their 10% and 90% points. Its count includes its share of the bonds, so a formally empty shell has one too.", "Energies are from the Fermi level, and states are counted down to −12 eV, or −17 for La 5d, In 5s, In 5p, Ga 4s, Ga 4p, Sn 5s and Sn 5p. A shell may have gaps between its marks, so its centre is a mean and needn't be a level. Weight in a distant band can pull a mark far out, and the centre too.", "Densities of states are of both spins, and are converged to about 5%, except beside narrow peaks and in dips. Those at the Fermi level are averaged over about 0.1 eV, so beside a steep edge they take in its tail.", "The rest of the states lies in shells that aren't named, such as most elements' outer s, or in no orbital, as between the atoms. Most metals' empty p shells aren't projected on, so their neighbours' counts and shares take in part of that weight.", "The d shell of La is wide enough to take in part of the neighbours' states, so its weight in the filled states and at the Fermi level can be too high.", "The f shell of La is empty in the free atom, so its count is mixed in from other states, and its weight in the filled states and at the Fermi level depends much on the projection.", "These states are calculated without spin–orbit coupling, which would split In 5p and Sn 5p."], "values": {"filled_shells": {"La 5d": {"electrons_per_atom": 2.5, "centre_eV": -2.42, "lower_mark_eV": -6.4, "upper_mark_eV": -0.5}, "La 4f": {"electrons_per_atom": 0.2, "centre_eV": -1.25, "lower_mark_eV": -4.3, "upper_mark_eV": -0.1}, "In 5s": {"electrons_per_atom": 1.2, "centre_eV": -5.14, "lower_mark_eV": -8.1, "upper_mark_eV": -2.1}, "In 5p": {"electrons_per_atom": 1.7, "centre_eV": -2.89, "lower_mark_eV": -7.8, "upper_mark_eV": -0.5}, "Ga 4s": {"electrons_per_atom": 1.3, "centre_eV": -5.39, "lower_mark_eV": -7.7, "upper_mark_eV": -1.6}, "Ga 4p": {"electrons_per_atom": 1.7, "centre_eV": -2.4, "lower_mark_eV": -7.1, "upper_mark_eV": -0.6}, "Sn 5s": {"electrons_per_atom": 1.4, "centre_eV": -7.06, "lower_mark_eV": -8.8, "upper_mark_eV": -3.4}, "Sn 5p": {"electrons_per_atom": 2.4, "centre_eV": -2.47, "lower_mark_eV": -6.1, "upper_mark_eV": -0.6}}, "states_at_the_fermi_level_per_eV_per_atom": 0.45, "mean_states_per_eV_per_atom_in_ranges_from_the_fermi_level": {"−1.5 to 0 eV": 0.54, "−0.3 to 0 eV": 0.43, "0 to 0.3 eV": 0.46, "0 to 1.5 eV": 0.54}, "shares_at_the_fermi_level_percent": {"La 5d": 26, "Sn 5p": 20, "In 5p": 17, "Ga 4p": 15, "La 4f": 7, "Ga 4s": 5, "In 5s": 4, "Sn 5s": 3, "the rest": 3}, "states_at_the_fermi_level_per_eV_per_atom_of_its_element": {"La 5d": 0.47, "La 4f": 0.13, "In 5s": 0.067, "In 5p": 0.31, "Ga 4s": 0.089, "Ga 4p": 0.28, "Sn 5s": 0.058, "Sn 5p": 0.35}}, "structure": {"cell": {"a": 4.523, "b": 4.647, "c": 4.872}, "sites": [["La", "1a", 0, 0, 0], ["In", "1g", 0, 0.5, 0.5], ["Ga", "1f", 0.5, 0.5, 0], ["Sn", "1d", 0.5, 0, 0.5]], "relaxed_in": "r²SCAN", "starting_structure": "a calculated one from the Alexandria database"}, "ground_state": {"method": "r²SCAN", "program": "our DFT code", "energy_above_hull_meV_per_atom": 70, "magnetic_order": "none"}, "notes_on_the_results": {"notes": ["Within 1.5 eV of the Fermi level the density of states, per eV and atom and averaged over about 0.1 eV, is highest (0.80) at the upper end of that range. Within 1.5 eV of the Fermi level it is lowest (0.39) at +0.35 eV."]}, "run_times": {"this_property": ["Our DFT code, r²SCAN single point with density of states (4 atoms, 448 k-points, 2,940-point k-mesh for the density of states): 43 s on 4 vCPUs (AMD EPYC)."]}}